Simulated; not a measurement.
{"formula": "KCrO2", "space_group": "R-3m", "property": "Raman spectrum", "method": {"name": "harmonic modes at Γ, from force constants by displacements in r²SCAN+U, and Raman tensors by perturbation theory in PBEsol, with Placzek's formula for a powder's areas at 532 nm and 300 K, off resonance", "program": "The DFT code, with our own scripts for the modes, their symmetries and their areas", "known_error": "In our tests on 11 magnets with a gap, ten of them with a U, half of 62 measured Raman lines were met within 1.2%, and nine in ten within 3.8%."}, "notes": ["Strongest means of largest area. Widths aren't calculated, and a narrow line may stand taller.", "At third order the DFT code takes a magnet only in a GGA without a U, whose gap is usually far too narrow, and the response may then be several times too large. So the lines' areas, the permittivity and any longitudinal frequency are unsettled, and nothing that rests on them counts as a value.", "Only a few kinds of bond are examined in naming a mode's motion, so it may also stretch others.", "The magnetic order has less symmetry than the atoms, and the modes are averaged over its domains, so any splitting that it causes is left out.", "Scattering by magnons is left out.", "The remaining notes are on the crystal's structure and ground state.", "In our tests on oxides, the gap in r²SCAN with a U missed measured ones by 0.5 eV on average, and was about as often too wide as too narrow.", "r²SCAN+U can choose the wrong magnetic order, or give one to a crystal that really has none."], "caution": "Some of these results are doubtful; see the notes after them.", "values": {"lines_allowed_by_symmetry": 2, "strongest_line_cm-1": null, "strongest_line_percent_of_area": null, "strongest_line_efficiency_1e-9_per_cm_per_sr": null, "total_efficiency_1e-9_per_cm_per_sr": null, "lines": [{"frequency_cm-1": 440, "symmetry": "Eg", "area_percent_of_strongest": null, "kinetic_energy_and_motion": "O 100%; stretches Cr–O"}, {"frequency_cm-1": 558, "symmetry": "A1g", "area_percent_of_strongest": null, "kinetic_energy_and_motion": "O 100%"}], "optical_modes_by_where_symmetry_allows_them": {"Raman": "A1g + Eg", "infrared": "2A2u + 2Eu"}, "mean_electronic_permittivity_in_PBEsol": null}, "structure": {"cell": {"a": 3.055, "c": 17.85}, "sites": [["K", "3a", 0, 0, 0], ["Cr", "3b", 0, 0, 0.5], ["O", "6c", 0, 0, 0.2236]], "relaxed_in": "r²SCAN+U (U = 1 eV on Cr)", "starting_structure": "a measured one from the Crystallography Open Database"}, "ground_state": {"method": "r²SCAN+U", "program": "dft", "energy_above_hull_meV_per_atom": 0, "magnetic_order": "antiferromagnetic"}, "notes_on_the_results": {"notes": ["By the unsettled areas, the line of largest area, at 440 cm⁻¹ and of symmetry Eg, has an efficiency of 130 × 10⁻⁹ per cm and steradian, and 94% of the area of all the lines. Together, they have 138 × 10⁻⁹ per cm and steradian.", "With a least direct gap of only 1.44 eV in PBEsol, the Raman strengths are rough, and in our test a gap of 1.2 eV gave ZnO the wrong strongest line. They grow fast as a gap narrows, so any error in the gap shows in them, and a laser of 2.33 eV that is near the real gap, or above it, gives other strengths, by resonance.", "A separate calculation of its harmonic spectrum, by frozen waves, found no imaginary mode at its own wavevectors.", "The remaining notes are on the crystal's structure and ground state.", "The lowest calculated mixture of competing phases rests on the fitted energy of Cr, with which that metal's compounds are usually off by 0.1 eV for each of its atoms, and seldom by over 0.3. Alloys and other metal-rich compounds of Cr are left out in r²SCAN+U, and one of them might lower the mixture."]}, "run_times": {"this_property": ["r²SCAN+U finite-difference Γ-point phonons with their ground state (16 atoms, 60 k-points, spin-polarised): 94 s on 16 vCPUs (AMD EPYC).", "PBEsol single point, 2 runs (16 atoms, 60 k-points, spin-polarised): 9 to 27 s each on 4 vCPUs (Intel Xeon).", "PBEsol single point (16 atoms, 225 k-points, spin-polarised): 15 s on 16 vCPUs (Intel Xeon).", "PBEsol DFPT Raman tensors and χ⁽²⁾ with their ground state (16 atoms, 60 k-points, 80-point k-mesh for the field's response in a reduced basis, spin-polarised): 19 min on 16 vCPUs (Intel Xeon).", "PBEsol single point with band energies, 2 runs (16 atoms, 225 k-points, spin-polarised): 18 s (bands at 35 k-points) and 25 s (bands at 111 k-points) on 16 vCPUs (Intel Xeon).", "Together these used 5.7 vCPU-hours."]}}